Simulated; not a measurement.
{"formula": "V4O5(PO4)2", "space_group": "P1", "property": "refractive index and optical absorption", "method": {"name": "r²SCAN+U by independent particles, moved to HSE06's gap, without excitons, local fields, phonons or spin–orbit coupling", "program": "dft", "known_error": "We have no test on magnets, and in our tests on 54 other crystals with direct gaps over 1.2 eV, it missed the refractive index measured below the gap by 3% on average."}, "notes": ["The onsets share the error of HSE06's gap. In our tests on seven magnetic oxides of Ti or V, HSE06's gap was 0.9 to 2.2 eV wider than the measured one.", "Coordinates of k are in the reciprocal axes of the conventional cell.", "The remaining notes are on the crystal's structure and ground state.", "r²SCAN+U can choose the wrong magnetic order, or give one to a crystal that really has none.", "A U can give moments to a compound with one d electron that really has none, as it does the metal SrVO₃, and VO₂, whose ions really pair."], "caution": "Some of these results are doubtful; see the notes after them.", "values": {"refractive_index_at_long_wavelengths": 2.16, "electronic_permittivity": 4.67, "refractive_index_at_589_nm": 2.29, "refractive_index_at_589_nm_by_polarisation": {"at 31° from c": 2.22, "at 43° from a": 2.27, "at 45° from b": 2.38}, "birefringence_at_long_wavelengths": 0.123, "birefringence_at_589_nm": 0.162, "abbe_number": null, "onset_of_direct_absorption_at_1_per_μm_eV": 2.73, "onset_above_band_gap_eV": 0.1, "onset_of_direct_absorption_at_10_per_μm_eV": 2.82, "direct_absorption_at_589_nm_per_μm": 0, "efficiency_of_an_ideal_solar_cell_0.5_μm_thick_by_direct_absorption_percent": 7.9}, "structure": {"cell": {"a": 4.87, "b": 4.922, "c": 8.651, "alpha": 88.83, "beta": 79.67, "gamma": 80.52}, "sites": [["V", "1a", 0, 0, 0], ["V", "1a", 0.144, 0.2917, 0.3558], ["V", "1a", 0.3114, 0.4901, 0.7431], ["V", "1a", 0.4833, 0.7254, 0.4149], ["P", "1a", 0.5522, 0.5477, 0.0596], ["P", "1a", 0.8153, 0.9683, 0.6439], ["O", "1a", 0.0292, 0.9773, 0.4882], ["O", "1a", 0.0951, 0.1031, 0.158], ["O", "1a", 0.1599, 0.256, 0.846], ["O", "1a", 0.2733, 0.4635, 0.5264], ["O", "1a", 0.3633, 0.6866, 0.9426], ["O", "1a", 0.3632, 0.5603, 0.2286], ["O", "1a", 0.5022, 0.0337, 0.3329], ["O", "1a", 0.5772, 0.8039, 0.6212], ["O", "1a", 0.6454, 0.2462, 0.0142], ["O", "1a", 0.6863, 0.26, 0.696], ["O", "1a", 0.7937, 0.7004, 0.0683], ["O", "1a", 0.8259, 0.4939, 0.3701], ["O", "1a", 0.9795, 0.8167, 0.7673]], "relaxed_in": "r²SCAN+U (U = 1 eV on V)", "starting_structure": "a calculated one from the Materials Project"}, "ground_state": {"method": "r²SCAN+U", "program": "dft", "energy_above_hull_meV_per_atom": 0, "magnetic_order": "ferromagnetic"}, "notes_on_the_results": {"notes": ["Every transition is moved up by 1.48 eV, which makes the least direct gap 2.72 eV, as in HSE06. The band gap in HSE06 is 2.63 eV, and without phonons nothing is absorbed between the two.", "The transition across r²SCAN+U's least direct gap, at a point near k = (0.25, −0.29, 0.13), is weak: its Kane energy 2|p|²/m is 0.06 eV, as a mean over polarisations. No transition at that point up to 3.0 eV higher has a mean Kane energy of 1 eV. But absorption is strong just above that gap, so the transition across the least direct gap doesn't describe the edge.", "The polarisations' onsets lie close together: their spread, from where one reaches 1 per μm to where all do, is 0.08 eV.", "Up to 10 eV, the mean ε₂, smoothed, has peaks of 2.7 at 3.8 eV and 4.9 at 6.3 eV.", "The mean index rises by 0.1689 from 656 to 486 nm, for an Abbe number of 7.6, which doesn't count, since the crystal absorbs at or near those wavelengths.", "Sunlight (AM1.5G) offers 4.7 mA/cm² above the band gap of 2.63 eV, of which a film 500 nm thick on a mirror, with no reflection at its front, absorbs 3.7 by direct transitions. With only the radiative loss of a perfect absorber with that gap, a film's efficiency would be 7.9%. That is as uncertain as the absorption near the edge.", "The shift exceeds the gap that it corrects, so the strength of the absorption near the edge is uncertain. Where that absorption is strong, the index is uncertain too, even at long wavelengths. In a magnet one shift for all transitions is crude, and those within an ion's own shell, which colour many such crystals, are missing.", "The remaining notes are on the crystal's structure and ground state.", "The gap depends on the magnetic order: on the k-points of the final runs in r²SCAN+U, an order with opposed spins at +2.3 meV per V has a gap about 0.3 eV wider than the given order's."]}, "run_times": {"this_property": ["HSE06 single point with band energies (19 atoms, 40 k-points, bands at 7 k-points, spin-polarised): 90 s on 16 vCPUs (AMD EPYC).", "r²SCAN+U single point with independent-particle optics, 2 runs (19 atoms, 256 k-points, spin-polarised): 2.0 min (1 k-point for the optics, 44 empty bands) and 18 min (69 empty bands) on 16 vCPUs (AMD EPYC).", "Together these used 5.6 vCPU-hours."]}}